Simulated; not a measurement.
{"formula": "Ra3SrZn2W2O12", "space_group": "R3m", "property": "spin–orbit splittings at the band edges", "method": {"name": "r²SCAN with spin–orbit coupling", "program": "dft", "known_error": "In our tests on 11 semiconductors with no atom heavier than tellurium, r²SCAN's split-off energies were typically 5% under the measured ones (in Carrier and Wei, arXiv:cond-mat/0403409), while its gaps are usually too narrow, and its spin splittings have had only one test against measurement (Sakano et al., arXiv:1205.3005)."}, "notes": ["The bands, and so the gap, were made self-consistent with spin–orbit coupling, with no atom moved.", "Coordinates of k are in the reciprocal axes of the conventional cell.", "The remaining notes are on the crystal's structure and ground state.", "Nearly all the compounds of Ra from which the hull is built are copies of like elements' compounds, so a missing competing phase is likelier than usual.", "In a wide-gap oxide of Ti, V, Nb, Ta, Mo or W, the gap in r²SCAN is typically 0 to 15% below the measured edge of absorption, by our tests."], "structure": {"cell": {"a": 5.784, "c": 28.283}, "sites": [["Ra", "3a", 0, 0, 0], ["Ra", "3a", 0, 0, 0.2499], ["Ra", "3a", 0, 0, 0.4997], ["Sr", "3a", 0, 0, 0.7496], ["Zn", "3a", 0, 0, 0.3754], ["Zn", "3a", 0, 0, 0.8739], ["W", "3a", 0, 0, 0.1236], ["W", "3a", 0, 0, 0.6263], ["O", "9b", 0.1571, 0.8429, 0.5864], ["O", "9b", 0.1578, 0.8422, 0.0849], ["O", "9b", 0.174, 0.826, 0.8293], ["O", "9b", 0.1775, 0.8225, 0.333]], "relaxed_in": "r²SCAN", "starting_structure": "a guess, made by putting other elements into another crystal's structure, with its cell estimated from like compounds, by learned potentials and a fit to DFT's volumes"}, "values": {"r²SCAN_gap_without_the_coupling_eV": 3.42, "r²SCAN_gap_with_the_coupling_eV": 3.33, "valence_top_at": "near k = (0, 0, 0.02)", "conduction_bottom_at": "zone-boundary point k = (0, 0.5, 1)", "valence_spin_splitting_meV": 0, "valence_spin_splitting_coefficient_α_eV_Å": "under 0.05", "conduction_spin_splitting_meV": 0, "conduction_spin_splitting_coefficient_α_eV_Å": "under 0.05"}, "ground_state": {"method": "r²SCAN", "program": "dft", "energy_above_hull_meV_per_atom": 31, "magnetic_order": "none"}, "notes_on_the_results": {"notes": ["Without the coupling, neither edge is a threefold level that lies clear of the other bands, so no split-off energy is given.", "Spins at the valence edge: the band's two branches lie within 1 meV of each other. Near Γ they have no splitting that is linear in k, or one with a coefficient under 0.05 eV Å.", "Spins at the conduction edge: the band's two branches lie within 1 meV of each other. Near the zone-boundary point k = (0, 0.5, 1) they have no splitting that is linear in k, or one with a coefficient under 0.05 eV Å. The fit gives about 0.005, which is too small to be resolved here."]}, "run_times": {"this_property": ["r²SCAN+SOC single point with band energies (20 atoms, 32 k-points, with a search for the band edges over many further k-points): 8.6 min on 16 vCPUs (Intel Xeon)."]}}